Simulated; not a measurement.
{"formula": "La2NiAuC", "space_group": "P4/mmm", "property": "orbital make-up of the electronic states", "method": {"name": "r²SCAN, with Löwdin's projections of the states", "program": "our DFT code", "known_error": "In our tests on 61 crystals, our DFT code and VASP agreed within 0.05 eV on a centre and 1 point on a share nine times in ten, but another choice of orbitals often changes a share by 10 to 60% of itself, and typically moves a centre by 0.1 eV, or by 0.3 for an early metal's d and 0.7 for a metal's p."}, "notes": ["Our DFT code projects the states on free atoms' orbitals, made orthogonal by Löwdin's method, and our own script averages over energy, so counts and shares are approximate.", "A shell's centre is the mean energy of the middle 80% of its filled states, over all its element's atoms, and its marks are the means around their 10% and 90% points. Its count includes its share of the bonds, so a formally empty shell has one too.", "Energies are from the Fermi level, and states are counted down to −12 eV, or −17 for La 5d and C 2p. A shell may have gaps between its marks, so its centre is a mean and needn't be a level. Weight in a distant band can pull a mark far out, and the centre too.", "Densities of states are of both spins, and are converged to about 5%, except beside narrow peaks and in dips. Those at the Fermi level are averaged over about 0.1 eV, so beside a steep edge they take in its tail.", "The rest of the states lies in shells that aren't named, such as most elements' outer s, or in no orbital, as between the atoms. Most metals' empty p shells aren't projected on, so their neighbours' counts and shares take in part of that weight.", "The d shell of La is wide enough to take in part of the neighbours' states, so its weight in the filled states and at the Fermi level can be too high.", "The f shell of La is empty in the free atom, so its count is mixed in from other states, and its weight in the filled states and at the Fermi level depends much on the projection.", "These states are calculated without spin–orbit coupling, which would split Au 5d."], "values": {"filled_shells": {"La 5d": {"electrons_per_atom": 2.1, "centre_eV": -2.57, "lower_mark_eV": -6.3, "upper_mark_eV": -0.3}, "La 4f": {"electrons_per_atom": 0.2, "centre_eV": -2.24, "lower_mark_eV": -5.4, "upper_mark_eV": -0.2}, "Ni 3d": {"electrons_per_atom": 8.7, "centre_eV": -2.46, "lower_mark_eV": -4.2, "upper_mark_eV": -1.4}, "Au 5d": {"electrons_per_atom": 9.6, "centre_eV": -5.0, "lower_mark_eV": -5.3, "upper_mark_eV": -4.5}, "C 2p": {"electrons_per_atom": 3.3, "centre_eV": -3.14, "lower_mark_eV": -5.2, "upper_mark_eV": -1.1}}, "states_at_the_fermi_level_per_eV_per_atom": 0.78, "mean_states_per_eV_per_atom_in_ranges_from_the_fermi_level": {"−1.5 to 0 eV": 0.52, "−0.3 to 0 eV": 0.56, "0 to 0.3 eV": 0.89, "0 to 1.5 eV": 0.9}, "shares_at_the_fermi_level_percent": {"La 5d": 47, "Ni 3d": 19, "C 2p": 9, "La 4f": 6, "Au 5d": 2, "the rest": 17}, "states_at_the_fermi_level_per_eV_per_atom_of_its_element": {"La 5d": 0.91, "La 4f": 0.12, "Ni 3d": 0.76, "Au 5d": 0.079, "C 2p": 0.34}}, "structure": {"cell": {"a": 5.382, "c": 3.652}, "sites": [["La", "2e", 0, 0.5, 0.5], ["Ni", "1a", 0, 0, 0], ["Au", "1c", 0.5, 0.5, 0], ["C", "1b", 0, 0, 0.5]], "relaxed_in": "r²SCAN", "starting_structure": "a calculated one from the Alexandria database"}, "ground_state": {"method": "r²SCAN", "program": "our DFT code", "energy_above_hull_meV_per_atom": 38, "magnetic_order": "none"}, "notes_on_the_results": {"notes": ["Within 1.5 eV of the Fermi level the density of states, per eV and atom and averaged over about 0.1 eV, is highest (1.08) at +0.40 eV. Within 1.5 eV of the Fermi level it is lowest (0.41) at the lower end of that range."]}, "run_times": {"this_property": ["Our DFT code, r²SCAN single point with density of states (5 atoms, 490 k-points, 2,592-point k-mesh for the density of states): 36 s on 4 vCPUs (AMD EPYC)."]}}